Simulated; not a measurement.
{"formula": "Sr2ZnO3", "space_group": "C2/c", "property": "refractive index and optical absorption", "method": {"name": "r²SCAN by independent particles, moved to HSE06's gap, without excitons, local fields, phonons or spin–orbit coupling", "program": "dft", "known_error": "In our tests on 54 crystals with direct gaps over 1.2 eV, it missed the refractive index measured below the gap by 3% on average, while Abbe numbers were about a quarter too high, and absorption near the edge was often only half the measured."}, "notes": ["The remaining notes are on the crystal's structure and ground state.", "The gap in r²SCAN is typically 20 to 30% too narrow, by our tests."], "values": {"refractive_index_at_long_wavelengths": 1.87, "electronic_permittivity": 3.48, "refractive_index_at_589_nm": 1.9, "refractive_index_at_589_nm_by_polarisation": {"at 18° from a": 1.88, "at 22° from c": 1.89, "along b": 1.93}, "birefringence_at_long_wavelengths": 0.046, "birefringence_at_589_nm": 0.05, "abbe_number": 35, "onset_of_direct_absorption_at_1_per_μm_eV": 4.26, "onset_above_band_gap_eV": 0.1, "onset_of_direct_absorption_at_10_per_μm_eV": 5.35, "direct_absorption_at_589_nm_per_μm": 0, "efficiency_of_an_ideal_solar_cell_0.5_μm_thick_by_direct_absorption_percent": 0.0}, "structure": {"cell": {"a": 5.595, "b": 10.889, "c": 11.906, "beta": 93.97}, "sites": [["Sr", "8f", 0.2325, 0.1045, 0.4255], ["Sr", "8f", 0.2311, 0.2086, 0.8481], ["Zn", "8f", 0.2214, 0.4953, 0.3384], ["O", "4e", 0, 0.6066, 0.25], ["O", "4e", 0, 0.9872, 0.25], ["O", "8f", 0.1753, 0.3208, 0.3694], ["O", "8f", 0.2223, 0.0998, 0.0281]], "relaxed_in": "r²SCAN", "starting_structure": "a calculated one from the Alexandria database"}, "ground_state": {"method": "r²SCAN", "program": "dft", "energy_above_hull_meV_per_atom": 10, "magnetic_order": "none"}, "notes_on_the_results": {"notes": ["Every transition is moved up by 1.02 eV, which makes the least direct gap 4.17 eV, as in HSE06. That is also its band gap.", "The transition across r²SCAN's least direct gap, at Γ, is allowed: its Kane energy 2|p|²/m is 1.3 eV, as a mean over polarisations. Another strong transition lies only 0.14 eV higher, and isn't counted.", "Some polarisation reaches 1 per μm at 4.18 eV, and at 4.59 eV all of them do, a spread of 0.41 eV.", "Up to 11 eV, the mean ε₂, smoothed, has a peak of 3.8 at 8.9 eV.", "The onsets share the error of HSE06's gap. In our tests on crystals other than halides to which it gave 4 to 6 eV, HSE06 missed 14 measured band gaps by 0.4 eV on average, nearly always too narrow, and 28 edges of absorption by as much, either way."]}, "run_times": {"this_property": ["HSE06 single point with band energies (24 atoms, 24 k-points, bands at 1 k-point): 70 s on 16 vCPUs (AMD EPYC).", "r²SCAN single point with independent-particle optics, 2 runs (24 atoms, 50 k-points): 37 s (1 k-point for the optics, 79 empty bands) and 11 min (116 empty bands) on 4 vCPUs (AMD EPYC).", "Together these used 63 vCPU-minutes."]}}